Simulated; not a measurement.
{"formula": "BaRhH3", "space_group": "C222_1", "property": "Bader charges", "method": {"name": "r²SCAN, with Bader's analysis of the density", "program": "our DFT code", "known_error": "In our tests on over 100 crystals, our DFT code's and VASP's mean charges of an element differed by 0.01 e in the median, and by about 0.3 e at most, in perchlorates, where our DFT code's match a calculation with all the electrons."}, "notes": ["A Bader charge is not an oxidation state: in a salt it's usually smaller, and in an alloy it also counts how the atoms share the space.", "Our own script averages the atoms' charges, and gives any maximum of the density on a bond between two like atoms of a non-metal or metalloid to those atoms."], "values": {"mean_charges_e": {"Ba": 1.43, "Rh": -0.27, "H": -0.39}, "mean_basin_volumes_Å3": {"Ba": 26.2, "Rh": 24.6, "H": 7.4}}, "structure": {"cell": {"a": 4.419, "b": 13.102, "c": 5.049}, "sites": [["Ba", "4b", 0, 0.1269, 0.25], ["Rh", "4b", 0, 0.4094, 0.25], ["H", "4a", 0.5289, 0, 0], ["H", "8c", 0.0045, 0.3191, 0.0314]], "relaxed_in": "r²SCAN", "starting_structure": "a calculated one from the Alexandria database"}, "ground_state": {"method": "r²SCAN", "program": "our DFT code", "energy_above_hull_meV_per_atom": 25, "magnetic_order": "none"}, "notes_on_the_results": {"notes": ["The remaining notes are on the crystal's structure and ground state.", "At its size, the gap in r²SCAN is typically 20 to 40% too narrow, by our tests, and can be under half the real one."]}, "run_times": {"this_property": ["Our DFT code, r²SCAN single point with Bader charges (10 atoms, 240 k-points): 13 s on 4 vCPUs (Intel Xeon)."]}}